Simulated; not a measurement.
{"formula": "GeSe2", "space_group": "I-42d", "property": "thermal expansion", "method": {"name": "the quasi-harmonic approximation to first order (Grüneisen's relation), by finite displacements in r²SCAN+rVV10", "program": "The DFT code for the forces and stresses, with our own scripts for the phonons and their sums", "known_error": "In our test of r²SCAN on 31 insulators without moments, mostly simple and all bonded in three dimensions, the mean coefficient near 300 K was typically 9% from the measured one, and nine in ten were within 20%, while the seven whose axes were compared, all uniaxial, were typically 1 × 10⁻⁶/K off along an axis and 4 at worst, which a crystal that expands more may exceed."}, "notes": ["The phonons are frozen waves at 10 special wavevectors, in supercells of up to 36 atoms, with the crystal pulled and pushed by up to 0.8%.", "The modes and the stiffness are kept as at 0 K, so above 300 K a real crystal's coefficient usually rises further than these do.", "The full quasi-harmonic approximation, which lets the crystal soften as it swells, tends to overshoot in insulators. Here the full approximation takes each frequency as a straight line in the strain. In our test on seven cubic crystals, a fifth to a third of its rise over the first-order value came from that simplification.", "The listed modes are at the volume of 0 K, and their Grüneisen parameters are for pressure from all sides. A single mode's is less sure than a group's, above all at a low frequency.", "Left out are defects, melting and other changes of phase, and any anharmonicity beyond the modes' shift with strain.", "A mean coefficient is over the directions, and at one temperature unless a range is named. The bulk moduli are Reuss's bound. Those at 0 and 300 K are the static lattice's at those temperatures' volumes, so they have only the softening that comes from swelling. The modes are grouped by frequency, and their Grüneisen parameters are weighted by heat capacity. Those, the thermal pressures and any compliances are at the volume of 0 K with zero-point motion, and the mean coefficient is the thermal pressure over three times the modulus there.", "Wavevectors q are in the reciprocal axes of the conventional cell.", "The remaining notes are on the crystal's structure and ground state.", "The gap in r²SCAN+rVV10 is typically 20 to 30% too narrow, by our tests."], "caution": "Some of these results are doubtful; see the notes after them.", "structure": {"cell": {"a": 5.796, "c": 9.631}, "sites": [["Ge", "4a", 0, 0, 0], ["Se", "8d", 0.2475, 0.25, 0.125]], "relaxed_in": "r²SCAN+rVV10", "starting_structure": "a calculated one from the Materials Project"}, "values": {"mean_linear_expansion_at_300_K_1e-6_per_K": 11.6, "expansion_by_axis_at_300_K_1e-6_per_K": {"a": 15.1, "b": 15.1, "c": 4.6}, "thermal_pressure_by_axis_at_300_K_MPa_per_K": {"a": 0.76, "b": 0.76, "c": 0.96}, "compliances_at_0_K_per_TPa": {"S11 + S12": 83.6, "S13": -51.0, "S33": 86.1}, "mean_linear_expansion_by_temperature_1e-6_per_K": {"100 K": 9.4, "200 K": 11.1, "300 K": 11.6, "400 K": 11.8, "500 K": 11.9, "700 K": 11.9, "1000 K": 12.0, "1300 K": null}, "mean_linear_expansion_from_300_to_1000_K_1e-6_per_K": 11.9, "fully_quasi_harmonic_expansion_at_300_K_1e-6_per_K": 12.3, "mean_gruneisen_parameter_at_300_K": 0.49, "mean_frequency_by_third_of_the_modes_cm-1": {"lowest": 59, "middle": 142, "highest": 279}, "gruneisen_parameter_by_third_of_the_modes": {"lowest": 0.9, "middle": 0.2, "highest": 0.3}, "part_of_mean_expansion_by_third_of_the_modes_1e-6_per_K": {"lowest": 7.7, "middle": 2.0, "highest": 1.9}, "thermal_pressure_at_300_K_MPa_per_K": 0.7, "zero_point_swelling_percent_of_volume": 0.29, "volume_at_300_K_Å3_per_atom": 27.27, "density_at_300_K_g_per_cm3": 4.68, "static_bulk_modulus_GPa": 21, "bulk_modulus_at_0_K_GPa": 20, "bulk_modulus_at_300_K_GPa": 19, "heat_capacity_at_constant_pressure_at_300_K_J_per_K_mol_atoms": 23.5, "specific_heat_at_300_K_J_per_g_K": 0.306, "calculated_wavevectors": [{"at": "q = (1/6, 0, 1/6)", "percent_of_zone": 7.4, "modes_as_cm-1_and_gruneisen_parameter": [[17, 1.3], [20, 1.9], [37, 1.9], [61, 1.1], [62, 1.0], [88, 0.7], [103, 0.4], [112, -0.2], [116, 0.1], [150, 0.3], [182, 0.57], [210, 0.21], [250, 0.35], [264, 0.21], [266, 0.46], [283, 0.14], [297, 0.24], [304, 0.21]]}, {"at": "q = (1/6, 0, 1/2)", "percent_of_zone": 7.4, "modes_as_cm-1_and_gruneisen_parameter": [[31, 0.2], [39, 1.9], [55, 2.1], [63, 0.6], [69, 0.3], [87, 0.6], [100, 0.1], [106, 0.0], [111, 0.1], [139, 0.3], [188, 0.52], [208, 0.23], [256, 0.29], [263, 0.2], [266, 0.43], [277, 0.24], [304, 0.22], [307, 0.23]]}, {"at": "q = (1/6, 0, 5/6)", "percent_of_zone": 7.4, "modes_as_cm-1_and_gruneisen_parameter": [[48, 2.1], [50, 2.5], [65, 0.3], [69, -0.2], [84, 0.5], [85, 0.2], [91, 0.5], [100, 0.1], [106, 0.0], [122, 0.2], [197, 0.42], [204, 0.31], [257, 0.27], [262, 0.2], [267, 0.4], [273, 0.31], [312, 0.2], [315, 0.22]]}, {"at": "q = (1/2, 0, 1/2)", "percent_of_zone": 3.7, "modes_as_cm-1_and_gruneisen_parameter": [[34, 1.9], [42, 2.5], [62, 0.9], [64, 0.9], [70, 0.7], [88, 0.5], [91, 0.5], [107, 0.1], [110, 0.0], [137, 0.1], [190, 0.43], [207, 0.2], [249, 0.32], [263, 0.24], [266, 0.37], [290, 0.15], [293, 0.23], [308, 0.23]]}, {"at": "q = (1/2, 0, 1/6)", "percent_of_zone": 7.4, "modes_as_cm-1_and_gruneisen_parameter": [[38, 1.7], [45, 0.7], [59, 0.8], [68, 0.4], [69, 1.2], [72, 1.1], [95, 0.4], [107, 0.1], [114, 0.1], [138, 0.1], [191, 0.41], [207, 0.21], [249, 0.31], [264, 0.24], [266, 0.37], [290, 0.24], [293, 0.17], [310, 0.2]]}, {"at": "q = (1/3, 1/6, 1/2)", "percent_of_zone": 14.8, "modes_as_cm-1_and_gruneisen_parameter": [[31, 0.5], [46, 1.1], [58, 1.7], [63, 0.9], [76, 0.5], [81, 0.4], [93, 0.3], [103, 0.3], [118, 0.1], [138, 0.1], [191, 0.43], [207, 0.23], [251, 0.32], [259, 0.3], [272, 0.32], [285, 0.18], [299, 0.21], [306, 0.23]]}, {"at": "q = (1/3, 1/6, 1/6)", "percent_of_zone": 14.8, "modes_as_cm-1_and_gruneisen_parameter": [[36, 1.2], [39, 1.7], [55, 1.6], [60, 1.2], [69, 0.6], [76, 0.5], [93, 0.1], [110, 0.2], [119, 0.1], [145, 0.2], [188, 0.47], [208, 0.21], [248, 0.34], [259, 0.32], [272, 0.32], [287, 0.14], [296, 0.25], [304, 0.2]]}, {"at": "q = (1/3, 1/6, 5/6)", "percent_of_zone": 14.8, "modes_as_cm-1_and_gruneisen_parameter": [[43, 0.7], [51, 1.2], [58, 1.6], [69, 0.7], [75, 0.6], [84, 0.2], [88, 0.4], [98, 0.1], [119, 0.2], [131, 0.1], [196, 0.37], [204, 0.27], [252, 0.31], [258, 0.3], [272, 0.3], [282, 0.27], [302, 0.18], [310, 0.2]]}, {"at": "q = (1/2, 1/3, 1/6)", "percent_of_zone": 14.8, "modes_as_cm-1_and_gruneisen_parameter": [[47, 0.5], [54, 1.4], [56, 0.9], [63, 0.2], [68, 0.8], [79, 0.2], [88, 0.4], [101, 0.3], [128, 0.2], [138, 0.2], [197, 0.38], [204, 0.27], [250, 0.34], [255, 0.34], [280, 0.26], [291, 0.23], [294, 0.19], [301, 0.22]]}, {"at": "q = (1/2, 1/3, 1/2)", "percent_of_zone": 7.4, "modes_as_cm-1_and_gruneisen_parameter": [[49, 1.1], [50, 0.7], [60, 1.0], [61, 0.6], [71, 1.1], [78, 0.1], [91, 0.3], [96, 0.2], [129, 0.3], [138, 0.2], [196, 0.37], [204, 0.27], [250, 0.34], [255, 0.34], [280, 0.28], [292, 0.24], [293, 0.16], [301, 0.22]]}]}, "measured": ["Measured on GeSe2 (layered, α-GeS2 type, P21/c): density 4.39 g/cm³.", "Measured on GeSe2 (amorphous): density 4.22 g/cm³.", "Measured on GeSe2 (orthorhombic): density 4.345 g/cm³.", "Measured on GeSe2 (phase not stated): heat capacity 71.7 J/(mol K) (298.15 K, adiabatic calorimetry).", "Measured on GeSe2 (phase not stated): heat capacity 17.007 cal/(mol K) (298 K).", "Measured on GeSe2 (amorphous): linear thermal expansion coefficient 16 10⁻⁶/K (300 to 500 K, glass, below Tg).", "Measured on GeSe2 (amorphous): linear thermal expansion coefficient 15.7 10⁻⁶/K."], "ground_state": {"method": "r²SCAN+rVV10", "program": "dft", "energy_above_hull_meV_per_atom": 0, "magnetic_order": "none"}, "notes_on_the_results": {"notes": ["As a check, a set that samples the zone more coarsely (3 special wavevectors, in supercells of up to 24 atoms) gives a mean coefficient of 11.7 × 10⁻⁶/K and a mean Grüneisen parameter of 0.49. Along an axis the two sets' coefficients differ by up to 0.3 × 10⁻⁶/K. Both sets were chosen by the learned potentials PET-MAD and PET-OMat, which give 10.1 and −21.3 × 10⁻⁶/K for the mean coefficient, on structures that the potentials relaxed and DFT didn't.", "By 1300 K its length along an axis has changed by over 1.7%, beyond which this first-order theory isn't trusted. At face value, and if the crystal stays solid, its mean coefficient is 12.0 × 10⁻⁶/K at 1300 K, which isn't counted as a result.", "In the coarser set of wavevectors, the Grüneisen parameters of the groups of modes differ by up to 0.01, and their mean frequencies by up to 1%.", "Modes with a negative Grüneisen parameter cancel under 1% of what the rest adds to the mean coefficient. In the coarser set that share is 0%.", "In DFT the crystal has no imaginary mode at the wavevectors that were calculated for these numbers, near the volume that zero-point motion gives it. It is stable throughout the zone in the learned potentials PET-OMAD, PET-MAD and PET-OMat, on structures that the potentials relaxed and DFT didn't.", "A separate calculation of its harmonic spectrum, by frozen waves, found no imaginary mode at its own wavevectors."]}, "run_times": {"this_property": ["The learned potential PET-OMAD, relaxation, and quasi-harmonic phonons in supercells (6-atom unit cell): 59 s on 4 vCPUs (Intel Xeon).", "The learned potential PET-MAD, relaxation, and quasi-harmonic phonons in supercells (6-atom unit cell): 79 s on 4 vCPUs (Intel Xeon).", "The learned potential PET-OMat, relaxation, and quasi-harmonic phonons in supercells (6-atom unit cell): 62 s on 4 vCPUs (Intel Xeon).", "r²SCAN+rVV10 single point, 12 runs (6 atoms, 128 k-points): 6 to 14 s each on 4 vCPUs (AMD EPYC), summing to 1.9 min.", "r²SCAN+rVV10 single point, 656 runs: from 11 s (12 atoms, 90 k-points) to 69 s (36 atoms, 3×3×3 k-mesh) on 16 vCPUs (AMD EPYC), summing to 7.3 h.", "Together these used 118 vCPU-hours."]}}